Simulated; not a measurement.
{"material": "amorphous Sb₁₇Te₅₁Se₃₂", "family": "selector and phase-change alloys", "design": {"base": "Te", "second": "Sb", "second_percent": 17, "third": "Se", "third_percent": 32, "fourth": null, "fourth_percent": 0}, "nominal_atomic_percent": {"Sb": 17.0, "Se": 32.0, "Te": 51.0}, "method": "A learned potential (a NEP) made 4 melts of about 100 atoms at 1400 K. The DFT code then cooled them on r²SCAN+rVV10's own forces, from 1200 to 300 K at 14 K/ps under 0.3 GPa, at Γ, with large-core PAW datasets, a cutoff of 300 eV, a smearing of 0.15 eV, steps of 10 fs and a loose convergence of the electrons. It then relaxed the atoms and the volume at 0 K, with its usual datasets. The load was chosen to bring six trial glasses near their measured densities when a learned potential cooled them. So fast a quench leaves more disorder than a real glass has, and the composition may really crystallise or unmix. The DFT code calculated the cells in r²SCAN+rVV10 at Γ, without spin. A cell counts as relaxed if no force is over 0.15 eV/Å. A learned potential proposes how the ions follow a strain or a field, and directions in which it slides are pinned. That can leave one cell's modulus a fifth too high. The moduli are Voigt's averages, an upper bound. Neighbours are counted within 0.4 Å of the sum of their covalent radii but not across four-membered rings, and their means are over the atoms. The mean bond length averages each kind of bond's median. The formation energy is from the elements' crystals, in the same build and at the same cutoff but on their own k-meshes, with no correction. The electrons' responses are plain r²SCAN's. ε∞ and the Born charges are by perturbation theory, on a shifted 2×2×2 mesh. The spectrum is the DFT code's, of independent electrons on a 2×2×2 mesh, with the empty bands raised by HSE06's shift. Tauc's line is fitted where α is 100,000 to 400,000 per cm. The index is at 1550 nm, from that spectrum alone. The index leaves out the defects' absorption, below the Tauc gap or under 0.25 eV in r²SCAN. From that cut up to the foot of the range of Tauc's fit, or to 0.2 eV above the cut if that is higher, ε₂ is capped by a curve of Tauc's form, (1 − cut/E)², which is scaled to meet the spectrum there, so that ε₂ falls to zero with no step. That shape is a choice. The index's standard error holds the cut and the cap still. A nearly gapless cell's index can be a fifth from the others'. In plain r²SCAN the mean gap of the cells is 0.67 eV at Γ, but 0.45 eV on the spectrum's mesh, so a gap at Γ can overstate a cell's band gap.", "check_against_measurements": "None of these values has been checked against measurements.", "density_g_per_cm3": {"mean": 5.416, "standard_error": 0.026, "cells": 4}, "youngs_modulus_gpa": null, "refractive_index": {"mean": 4.017, "standard_error": 0.027, "cells": 4}, "static_dielectric_constant": {"mean": 34.221, "standard_error": 0.932, "cells": 3}, "tauc_gap_ev": {"mean": 0.845, "standard_error": 0.035, "cells": 4}, "mean_coordination": {"mean": 2.37, "standard_error": 0.032, "cells": 4}, "mean_bond_length_angstrom": {"mean": 2.719, "standard_error": 0.004, "cells": 4}, "formation_energy_ev_per_atom": {"mean": 0.006, "standard_error": 0.003, "cells": 4}, "reuss_lower_bound_on_youngs_modulus_gpa": null, "neighbours": {"Sb": {"Se": {"number": 2.176, "median_distance_angstrom": 2.637}, "Te": {"number": 1.059, "median_distance_angstrom": 2.873}}, "Se": {"Sb": {"number": 1.156, "median_distance_angstrom": 2.637}, "Se": {"number": 0.094, "median_distance_angstrom": 2.347}, "Te": {"number": 0.82, "median_distance_angstrom": 2.612}}, "Te": {"Sb": {"number": 0.353, "median_distance_angstrom": 2.873}, "Se": {"number": 0.515, "median_distance_angstrom": 2.612}, "Te": {"number": 1.402, "median_distance_angstrom": 2.82}}}, "spectrum": {"note": "Near and below the gap it includes the defect states that so fast a quench leaves. There one cell's transition can dominate, and so coarse a mesh can exaggerate it.", "photon_energy_ev": [0.3, 0.8, 1.3, 1.8, 2.3, 2.8, 3.3, 3.8], "epsilon_2": [0.0, 2.385, 5.372, 12.554, 16.049, 17.043, 15.313, 12.554]}, "each_cells_hse06_gap_between_levels_at_gamma_ev": [1.054, 1.181, 1.042, 0.478], "hse06_shift_of_the_spectrum_ev": 0.333, "each_cells_refractive_index": [4.052, 3.938, 4.027, 4.05], "notes_on_the_results": {"why_null": "Values of youngs_modulus_gpa and reuss_lower_bound_on_youngs_modulus_gpa that aren't known to be sound are left out.", "remarks": ["Cell 4 gave no response to a field. Its gap in r²SCAN is under 0.25 eV, at Γ or on a 2×2×2 mesh, which is too narrow for a response to a field.", "HSE06's highest filled and lowest empty levels at Γ may be a defect's.", "HSE06's shift is how much further apart it puts the six levels on each side of the gap, on average, than r²SCAN does.", "Tauc's line is fitted to the cells' mean r²SCAN spectrum of independent electrons, raised by HSE06's shift, where α is 100,000 to 400,000 cm⁻¹.", "The cells that have a spectrum have a mean density of 5.416 g/cm³.", "The index depends on the place and the shape of its cut. With a linear ramp from 0.2 eV below the cut to 0.2 eV above it, in place of the cap, it would be 4.016."]}, "run_times": ["melt and quench on a learned NEP in LAMMPS, and an anneal on PET-MAD-S 1.6, of which only 4 hot melts are used here, 6 runs (96 to 104 atoms): 955 to 1,122 s each on 4 vCPUs (AMD EPYC).", "r²SCAN+rVV10 dynamics in the DFT code, for one of a quench's four stages, 16 runs (96 to 104 atoms): 160 to 232 s each on one H100.", "r²SCAN+rVV10 relaxation, 4 runs (96 to 104 atoms): 396 to 743 s each on 8 vCPUs (Intel Xeon).", "r²SCAN optical spectrum and HSE06 levels in the DFT code, 4 runs (96 to 104 atoms): 130 to 344 s each on 16 vCPUs (AMD EPYC).", "r²SCAN+rVV10 elastic constants in the DFT code, with the ions' moves proposed by the learned potential PET-MAD-S 1.6, 4 runs (96 to 104 atoms): 306 to 901 s each on 16 vCPUs (AMD EPYC, Intel Xeon).", "r²SCAN response to a field in the DFT code, 3 runs (96 to 104 atoms): 25 to 32 s each on one H100.", "r²SCAN+rVV10 force constants in the DFT code, along moves proposed by the learned potential PET-MAD-S 1.6, 3 runs (96 to 104 atoms): 157 to 276 s each on 16 vCPUs (AMD EPYC, Intel Xeon)."]}